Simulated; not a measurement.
{"formula": "Rb5Li6B11O22", "space_group": "C2", "property": "a U for most anions' p and metals' d shells, and the gap", "method": {"name": "ACBN0, starting from the crystal as relaxed in r²SCAN", "program": "Octopus 16.4; Quantum ESPRESSO 7.5", "run_in": "PBEsol+U by ACBN0", "as_run": ["Octopus calculated a U, less its J, for each shell below, from its own orbitals and occupations by ACBN0, self-consistently in PBEsol, without spin or spin–orbit coupling and with no atom moved."], "by_quantity": ["band gap: PBEsol with ACBN0's U's"], "in_general": "ACBN0 gives most anions' p shells and most metals' filled or filling d shells a U, from their Hartree–Fock energy, self-consistently in PBEsol without spin–orbit coupling. Its orbitals aren't orthogonalised, which can change gaps by 1 eV. A magnet starts from its ground state's order, and its orbitals' states aren't searched. On 67 crystals, four magnetic, our tests missed measured gaps by 0.5 eV on average, and by up to 2.4. Octopus calculates the U's and the bands, and Quantum ESPRESSO checks the gap with the same U's. Our own scripts read the gaps from them."}, "notes": ["Octopus calculated a U, less its J, for each shell below, from its own orbitals and occupations by ACBN0, self-consistently in PBEsol, without spin or spin–orbit coupling and with no atom moved.", "The band edges were sought on the k-mesh, and at the ground state's own edges and nearest valleys."], "structure": {"cell": {"a": 11.636, "b": 7.111, "c": 13.756, "beta": 106.98}, "sites": [["Rb", "2a", 0, 0, 0], ["Rb", "4c", 0.1795, 0.145, 0.7873], ["Rb", "4c", 0.2019, 0.3383, 0.4112], ["Li", "4c", 0.0805, 0.5249, 0.5946], ["Li", "4c", 0.2084, 0.3115, 0.046], ["Li", "4c", 0.2254, 0.6758, 0.7678], ["B", "2b", 0, 0.1488, 0.5], ["B", "4c", 0.0053, 0.8547, 0.4093], ["B", "4c", 0.0127, 0.7161, 0.7654], ["B", "4c", 0.0485, 0.4173, 0.164], ["B", "4c", 0.1457, 0.5602, 0.9257], ["B", "4c", 0.1572, 0.9091, 0.3162], ["O", "2b", 0, 0.3376, 0.5], ["O", "2b", 0, 0.7477, 0.5], ["O", "4c", 0.0462, 0.0453, 0.5892], ["O", "4c", 0.0517, 0.5333, 0.2454], ["O", "4c", 0.0629, 0.4119, 0.9144], ["O", "4c", 0.0633, 0.75, 0.6813], ["O", "4c", 0.07, 0.8637, 0.2253], ["O", "4c", 0.1181, 0.7105, 0.8587], ["O", "4c", 0.1305, 0.8771, 0.4067], ["O", "4c", 0.1408, 0.3125, 0.1587], ["O", "4c", 0.2362, 0.4805, 0.6831], ["O", "4c", 0.2504, 0.0558, 0.0012]], "relaxed_in": "r²SCAN", "starting_structure": "a measured one from the Crystallography Open Database"}, "values": {"band_gap_by_ACBN0_in_eV": 6.84, "mean_U_of_the_most_electronegative_anion's_p_shell_by_ACBN0_in_eV": 7.2}, "notes_on_the_results": {"notes": ["Hubbard U: O1 2p 7.46, O10 2p 7.75, O11 2p 7.42, O12 2p 7.43, O2 2p 7.46, O3 2p 6.74, O4 2p 6.78, O5 2p 7.11, O6 2p 7.56, O7 2p 6.95, O8 2p 7.17 and O9 2p 6.47 eV. No other shell gets one. A state counts towards a U by its share on that shell, so the U is smaller, often by half, where the shell's band mixes with another.", "Band gap: those U's give 6.84 eV (Quantum ESPRESSO, which checks it, gives 6.86 eV). It is indirect, and the least direct one is 6.99 eV. In plain PBEsol, on the same structure, the gap is 4.42 eV."]}, "run_times": {"this_calculation": ["Octopus, PBEsol ACBN0 self-consistent DFT+U ground state with a second run without U (44 atoms, 2×2×2 k-mesh, 82×40×40 real-space grid): 99 min on 16 vCPUs (Intel Xeon)."]}}